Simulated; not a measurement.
{"formula": "IrSeCl", "space_group": "P3m1", "property": "effective masses", "method": {"name": "r²SCAN+rVV10 without spin–orbit coupling or phonons, as the bare bands' conductivity masses, averaged over each edge's carriers at 300 K", "program": "The DFT code and BoltzTraP2 26.3.1", "known_error": "We have no test on the edges of a gap that may lie between d levels, whose masses depend strongly on the functional."}, "notes": ["A carrier's mass is the harmonic mean over directions.", "The distance to the next band is the least at one k-point, among the states within 0.1 eV of the edge.", "Spin–orbit coupling on its heavy atoms can change the masses markedly.", "Coordinates of k are in the reciprocal axes of the conventional cell.", "The remaining notes are on the crystal's structure and ground state.", "In our tests on compounds of Rh, Ir, Pd, Pt or Au with oxygen or a halogen, the gap in r²SCAN+rVV10 was typically 30 to 50% narrower than HSE06's, which may itself be too wide.", "With spin–orbit coupling a gap in r²SCAN+rVV10 is usually too narrow, so it needn't be nearer the real one than the gap without."], "structure": {"cell": {"a": 3.564, "c": 5.739}, "sites": [["Ir", "1a", 0, 0, 0], ["Se", "1b", "1/3", "2/3", 0.2178], ["Cl", "1c", "2/3", "1/3", 0.7426]], "relaxed_in": "r²SCAN+rVV10", "starting_structure": "a calculated one from the Alexandria database"}, "values": {"electron_mass_mₑ": 0.9, "electron_masses_by_direction_mₑ": {"in the ab plane": 0.9, "along c": 0.89}, "electron_density_of_states_mass_mₑ": 4.3, "effective_density_of_conduction_states_at_300_K_per_cm3": 2.2e+20, "conduction_bottom_at": "near k = (0, 0.29, 0.33)", "distance_to_the_next_conduction_band_eV": 0.03, "hole_mass_mₑ": 1.2, "hole_masses_by_direction_mₑ": {"in the ab plane": 1.1, "along c": 1.4}, "hole_density_of_states_mass_mₑ": 4.6, "effective_density_of_valence_states_at_300_K_per_cm3": 2.5e+20, "valence_top_at": "near k = (0.01, 0.19, 0.39)", "distance_to_the_next_valence_band_eV": 0.83}, "ground_state": {"method": "r²SCAN+rVV10", "program": "dft", "energy_above_hull_meV_per_atom": 28, "magnetic_order": "none"}, "run_times": {"this_property": ["r²SCAN+rVV10 single point with band energies, 6 runs (3 atoms, 196 k-points): from 7 s (bands at 247 k-points) to 17 s (bands at 320 k-points) on 4 vCPUs (Intel Xeon), summing to 71 s.", "BoltzTraP2, band interpolation and Boltzmann transport (3 atoms, 3 bands, 586 irreducible k-points): 16 s on 4 vCPUs (AMD EPYC).", "Together these used 5.8 vCPU-minutes."]}}